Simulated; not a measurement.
{"formula": "Ag2MoCl6", "space_group": "P-1", "property": "electric field gradients and quadrupole couplings", "method": {"name": "r²SCAN+U+rVV10 (U = 2.7 eV on Mo)", "program": "dft", "known_error": "In our tests on 74 crystals, none a known magnet or with a U, 83 quadrupole couplings lay typically 10% from the measured ones, but small ones can be far off, and in four salts with nearly degenerate d orbitals Fe's Mössbauer splittings were mostly 1.6 to 3 times too large."}, "notes": ["The gradients are for atoms at rest. Vzz is the tensor's principal value of largest size. A coupling is the size of eQVzz/h, for the isotope's tabulated quadrupole moment Q (Stone, IAEA, INDC(NDS)-0833, 2021). A site's number counts its element's sites in the structure's order.", "The gradients are those of the magnetic state, whose order, uneven filling of the orbitals or slight distortion can give a site a gradient or an asymmetry that the structure's symmetry forbids. Where it makes a site's atoms differ, the largest is given. An NQR line leaves out the hyperfine field of that order, which would split it.", "The remaining notes are on the crystal's structure and ground state.", "r²SCAN+U+rVV10 can choose the wrong magnetic order, or give one to a crystal that really has none.", "With a U, an order of the d orbitals can distort a crystal far more than it really does."], "caution": "The crystal's structure or ground state is in some doubt; see the notes after the results.", "structure": {"cell": {"a": 6.443, "b": 6.471, "c": 6.528, "alpha": 64.32, "beta": 64.7, "gamma": 61.52}, "sites": [["Ag", "2i", 0.2751, 0.2326, 0.2888], ["Mo", "1a", 0, 0, 0], ["Cl", "2i", 0.1018, 0.7683, 0.7472], ["Cl", "2i", 0.2764, 0.6588, 0.211], ["Cl", "2i", 0.3323, 0.152, 0.7316]], "relaxed_in": "r²SCAN+U+rVV10 (U = 2.7 eV on Mo)", "starting_structure": "a calculated one, made by putting other elements into a structure from the Materials Project or the Crystallography Open Database and relaxing it with the learned potential PET-OMat"}, "values": {"sites": {"Ag": {"Vzz_1e21_V_per_m2": 7.3, "asymmetry": 0.28}, "Mo": {"Vzz_1e21_V_per_m2": -11.9, "asymmetry": 0.05, "isotope": "95Mo", "quadrupole_coupling_size_MHz": 6.32, "highest_NQR_line_MHz": 1.9}, "Cl1": {"Vzz_1e21_V_per_m2": 9.94, "asymmetry": 0.55, "Vzz_axis": "at 15° to its shortest bond (to Mo)", "isotope": "35Cl", "quadrupole_coupling_size_MHz": 19.6, "highest_NQR_line_MHz": 10.3}, "Cl2": {"Vzz_1e21_V_per_m2": 10.3, "asymmetry": 0.73, "Vzz_axis": "at 16° to its shortest bond (to Mo)", "isotope": "35Cl", "quadrupole_coupling_size_MHz": 20.3, "highest_NQR_line_MHz": 11.0}, "Cl3": {"Vzz_1e21_V_per_m2": 9.39, "asymmetry": 0.52, "Vzz_axis": "towards a neighbouring Mo", "isotope": "35Cl", "quadrupole_coupling_size_MHz": 18.5, "highest_NQR_line_MHz": 9.69}}}, "ground_state": {"method": "r²SCAN+U+rVV10", "program": "dft", "energy_above_hull_meV_per_atom": 31, "magnetic_order": "ferromagnetic"}, "notes_on_the_results": {"notes": ["By Löwdin's projections, Cl1's p orbital along the axis of Vzz holds 1.69 electrons, and the two across it 1.86 each on average; Cl2's p orbital along the axis of Vzz holds 1.69 electrons, and the two across it 1.86 each on average; Cl3's p orbital along the axis of Vzz holds 1.71 electrons, and the two across it 1.88 each on average. These counts move charge from anions to cations, so they compare only between sites with like neighbours, and to about 0.03 electron. In our tests an imbalance of under 0.2 electron followed the gradient poorly.", "The remaining notes are on the crystal's structure and ground state.", "The crystal's relaxation began in space group R-3 with 9 atoms in the primitive cell, and didn't keep that symmetry.", "Started from a learned potential's guess instead, DFT relaxes the crystal into another form, with space group R-3 and 23.24 Å³ per atom, which is 6 meV per atom lower, and which the energy above the hull doesn't count.", "The gap depends on the magnetic order: on the k-points of the final runs in r²SCAN+U+rVV10, an order with opposed spins at +1.7 meV per Mo has a gap about 0.3 eV wider than the given order's.", "The electrons with a U may settle in several states, and this is the lowest that a search found in this cell.", "The gap in r²SCAN+U+rVV10 may be too narrow, but a U on Mo or W can also open a gap in a crystal that is really a metal."]}, "run_times": {"this_property": ["r²SCAN+U+rVV10 single point with electric field gradients (18 atoms, 108 k-points, spin-polarised): 93 s on 16 vCPUs (Intel Xeon).", "r²SCAN+U+rVV10 single point (18 atoms, 108 k-points, spin-polarised): 2.8 min on 16 vCPUs (Intel Xeon).", "Together these used 70 vCPU-minutes."]}}